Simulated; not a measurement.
{"formula": "AcGeMoO6", "space_group": "P312", "property": "electric field gradients and quadrupole couplings", "method": {"name": "r²SCAN+U (U = 2.7 eV on Mo)", "program": "dft", "known_error": "In our tests on 74 crystals, none a known magnet or with a U, 83 quadrupole couplings lay typically 10% from the measured ones, but small ones can be far off, and in four salts with nearly degenerate d orbitals Fe's Mössbauer splittings were mostly 1.6 to 3 times too large."}, "notes": ["The gradients are for atoms at rest. Vzz is the tensor's principal value of largest size. A coupling is the size of eQVzz/h, for the isotope's tabulated quadrupole moment Q (Stone, IAEA, INDC(NDS)-0833, 2021).", "We haven't compared a gradient at Ac with measurement, so the known error doesn't cover it.", "The gradients are those of the magnetic state, whose order, uneven filling of the orbitals or slight distortion can give a site a gradient or an asymmetry that the structure's symmetry forbids. Where it makes a site's atoms differ, the largest is given. An NQR line leaves out the hyperfine field of that order, which would split it.", "The values leave out spin–orbit coupling.", "The remaining notes are on the crystal's structure and ground state.", "The gap in r²SCAN+U may be too narrow, but a U on Mo or W can also open a gap in a crystal that is really a metal.", "r²SCAN+U can choose the wrong magnetic order, or give one to a crystal that really has none.", "A U can give moments to a compound with one d electron that really has none, as it does the metal SrVO₃, and VO₂, whose ions really pair."], "caution": "Some of these results are doubtful; see the notes after them.", "values": {"sites": {"Ac": {"Vzz_1e21_V_per_m2": -10.4, "asymmetry": 0.01}, "Ge": {"Vzz_1e21_V_per_m2": -0.169, "asymmetry": 0.3, "isotope": "73Ge", "quadrupole_coupling_size_MHz": 0.801, "highest_NQR_line_MHz": 0.132}, "Mo": {"Vzz_1e21_V_per_m2": -16.0, "asymmetry": 0.04, "isotope": "95Mo", "quadrupole_coupling_size_MHz": 8.49, "highest_NQR_line_MHz": 2.55}, "O": {"Vzz_1e21_V_per_m2": 3.72, "asymmetry": 0.87, "Vzz_axis": "at 26° to its shortest bond (to Ge)", "isotope": "17O", "quadrupole_coupling_size_MHz": 2.3, "highest_NQR_line_MHz": 0.621}}}, "structure": {"cell": {"a": 5.174, "c": 5.308}, "sites": [["Ac", "1a", 0, 0, 0], ["Ge", "1d", "1/3", "2/3", 0.5], ["Mo", "1f", "2/3", "1/3", 0.5], ["O", "6l", 0.0106, 0.395, 0.2961]], "relaxed_in": "r²SCAN+U (U = 2.7 eV on Mo)", "starting_structure": "a calculated one from the Alexandria database"}, "ground_state": {"method": "r²SCAN+U", "program": "dft", "energy_above_hull_meV_per_atom": 35, "magnetic_order": "antiferromagnetic"}, "notes_on_the_results": {"notes": ["By Löwdin's projections, O's p orbital along the axis of Vzz holds 1.59 electrons, and the two across it 1.68 each on average. These counts move charge from anions to cations, so they compare only between sites with like neighbours, and to about 0.03 electron. In our tests an imbalance of under 0.2 electron followed the gradient poorly.", "Where the asymmetry is near 1, Vzz's sign and axis say little.", "The remaining notes are on the crystal's structure and ground state.", "The electrons with a U may settle in several states, and this is the lowest that a search found in this cell."]}, "run_times": {"this_property": ["r²SCAN+U single point with electric field gradients (18 atoms, 256 k-points, spin-polarised): 71 s on 16 vCPUs (Intel Xeon).", "r²SCAN+U single point (18 atoms, 256 k-points, spin-polarised): 78 s on 16 vCPUs (Intel Xeon).", "Together these used 40 vCPU-minutes."]}}